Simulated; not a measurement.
{"formula": "Sn4(C2O4)(PO4)2", "space_group": "P2_1/c", "property": "spin–orbit splittings at the band edges", "method": {"name": "r²SCAN with spin–orbit coupling", "program": "dft", "known_error": "In our tests on 11 semiconductors with no atom heavier than tellurium, r²SCAN's split-off energies were typically 5% under the measured ones (in Carrier and Wei, arXiv:cond-mat/0403409), while its gaps are usually too narrow, and its spin splittings have had only one test against measurement (Sakano et al., arXiv:1205.3005)."}, "notes": ["The bands, and so the gap, were made self-consistent with spin–orbit coupling, with no atom moved.", "The crystal has an inversion, which with time reversal keeps every level twofold, so no band's spins are split.", "The remaining notes are on the crystal's structure and ground state.", "The gap in r²SCAN is typically 20 to 30% too narrow, by our tests."], "values": {"r²SCAN_gap_without_the_coupling_eV": 2.43, "r²SCAN_gap_with_the_coupling_eV": 2.43, "valence_top_at": "Γ", "conduction_bottom_at": "Γ", "valence_spin_splitting_meV": 0, "valence_spin_splitting_coefficient_α_eV_Å": 0, "conduction_spin_splitting_meV": 0, "conduction_spin_splitting_coefficient_α_eV_Å": 0}, "structure": {"cell": {"a": 4.753, "b": 5.899, "c": 22.227, "beta": 96.16}, "sites": [["Sn", "4e", 0.2309, 0.128, 0.0682], ["Sn", "4e", 0.2512, 0.6589, 0.183], ["C", "4e", 0.4382, 0.5858, 0.0213], ["P", "4e", 0.2242, 0.7322, 0.8268], ["O", "4e", 0.0904, 0.1841, 0.6627], ["O", "4e", 0.2415, 0.5928, 0.2764], ["O", "4e", 0.2663, 0.5121, 0.0558], ["O", "4e", 0.348, 0.5018, 0.8109], ["O", "4e", 0.3648, 0.6692, 0.3867], ["O", "4e", 0.4828, 0.2132, 0.982]], "relaxed_in": "r²SCAN", "starting_structure": "a calculated one from the Materials Project"}, "ground_state": {"method": "r²SCAN", "program": "dft", "energy_above_hull_meV_per_atom": 112, "magnetic_order": "none"}, "notes_on_the_results": {"notes": ["Without the coupling, neither edge is a threefold level that lies clear of the other bands, so no split-off energy is given."]}, "run_times": {"this_property": ["r²SCAN+SOC single point with band energies (40 atoms, 18 k-points, with a search for the band edges over many further k-points): 39 s on 16 vCPUs (AMD EPYC)."]}}